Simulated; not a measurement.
{"formula": "BiCuIrO6", "space_group": "Pc", "property": "relaxed structure and formation energy", "method": {"name": "r²SCAN", "program": "The DFT code, and the DFT code for spin–orbit coupling, in r²SCAN's locally collinear form", "known_error": "On oxides and halides in our tests, it missed measured formation enthalpies by 0.07 eV per atom and volumes by 1% on average. Its competing phases and elements may have used any of our builds. Put on one zero, their energies agreed within 0.13 meV per atom in nine of ten, but about one magnetic run in fifty ended in another state."}, "notes": ["A learned potential took the relaxation's first steps, and DFT finished it. No distortion of lower symmetry was looked for, except any that an order of spins or orbitals brings, so the crystal may be unstable against one.", "The values with spin–orbit coupling rest on a further run, with no atom moved and the spins started along c. All the others leave it out. In our tests on four compounds of Pb, formation energies lay 0.12 eV per atom below measured enthalpies on average without the coupling, and 0.03 below with it.", "The hull is built from a list of measured and predicted phases of these elements, in the same method. Most of those were relaxed by a learned potential and then loosely by DFT, which in a few left the potential's cell as it was.", "In our tests the cohesive energies of 22 transition metals missed by 0.4 eV per atom on average, and a compound carries its elements' errors in proportion.", "Without spin–orbit coupling, which lowers free atoms of Tl, Pb, Bi and Po, the cohesive energy is too high.", "A label such as O1 counts that element's sites, in the structure's order.", "Our list of phases has no other structure of this formula, so none was compared.", "r²SCAN binds monovalent Cu in oxides too weakly against divalent Cu and the metal, by about 0.1 eV for each Cu atom in our test against measurement. So it makes Cu₂O unstable against CuO and Cu, though the real one is stable.", "Its gap is called direct or indirect in the zone of the magnetic cell, which is twice as large as the crystal's primitive cell and folds its bands.", "The magnetic orders were compared without spin–orbit coupling, which is strong on Ir, and can change which is lowest.", "r²SCAN can choose the wrong magnetic order, or give one to a crystal that really has none."], "caution": "Some of these results are doubtful; see the notes after them.", "structure": {"cell": {"a": 4.66, "b": 4.646, "c": 10.649, "beta": 114.87}, "sites": [["Bi", "2a", 0, 0.2425, 0], ["Cu", "2a", 0.3293, 0.2516, 0.3308], ["Ir", "2a", 0.6625, 0.26, 0.6686], ["O", "2a", 0.0014, 0.4576, 0.82], ["O", "2a", 0.3199, 0.0828, 0.5014], ["O", "2a", 0.366, 0.4514, 0.1745], ["O", "2a", 0.6209, 0.0515, 0.8204], ["O", "2a", 0.6727, 0.455, 0.5073], ["O", "2a", 0.9544, 0.0221, 0.1684]], "relaxed_in": "r²SCAN", "before_relaxation": {"source": "a calculated one from the Alexandria database", "space_group": "P4_2nm", "cell": {"a": 4.754, "c": 9.807}, "sites": [["Bi", "2a", 0, 0, 0], ["Cu", "2a", 0, 0, 0.3317], ["Ir", "2a", 0, 0, 0.6695], ["O", "4c", 0.1764, 0.1764, 0.5064], ["O", "4c", 0.1971, 0.1971, 0.817], ["O", "4c", 0.2142, 0.2142, 0.1742]]}}, "values": {"formation_energy_eV_per_atom": -0.826, "energy_above_hull_meV_per_atom": 54, "cohesive_energy_eV_per_atom": 4.2, "band_gap_eV": 0.13, "gap_is_direct": false, "least_direct_gap_eV": 0.22, "density_g_per_cm3": 8.9, "volume_Å3_per_atom": 11.62, "magnetic_order": "antiferromagnetic", "kind_of_order_is_decided_in_this_method": true, "net_moment_μB_per_formula_unit": 0.0, "formation_energy_with_spin_orbit_eV_per_atom": -0.784, "band_gap_with_spin_orbit_eV": 0.13, "dimensions_of_bonding": 3, "is_polar": true, "nearest_neighbours_Å": {"Ir–O": 1.89, "Cu–O": 1.98, "Bi–O": 2.1}, "neighbours": {"Bi": "6 O at 2.10 to 2.17 Å [BiO₆ octahedron, angles 73 to 105°]", "Cu": "6 O at 1.98 to 2.15 Å [CuO₆ octahedron, angles 70 to 104°]", "Ir": "6 O at 1.89 to 2.00 Å [IrO₆ octahedron, angles 73 to 102°]", "O1, O2, O3, O4, O5 and O6": "1 Ir at 1.89 to 2.00 Å, 1 Cu at 1.98 to 2.15 Å and 1 Bi at 2.10 to 2.17 Å"}, "shortest_distances_of_other_pairs_Å": {"Bi–Cu": 3.2, "Bi–Ir": 3.2, "Cu–Ir": 3.26}, "lowest_mixture_of_other_formulas": [{"formula": "CuIr2O6", "space_group": "P4_2/mnm", "share_of_atoms": 0.385, "formation_energy_eV_per_atom": -0.84, "structure_is_by_analogy": true}, {"formula": "Bi3IrO7", "space_group": "P-1", "share_of_atoms": 0.282, "formation_energy_eV_per_atom": -1.172, "structure_is_by_analogy": true}, {"formula": "BiCu2O4", "space_group": "I4_1/a", "share_of_atoms": 0.239, "formation_energy_eV_per_atom": -0.937, "structure_is_from": "our own calculations"}, {"formula": "O2", "space_group": "C2/m", "share_of_atoms": 0.094, "formation_energy_eV_per_atom": -0.028, "structure_is_from": "the Materials Project"}], "energy_above_that_mixture_meV_per_atom": 54}, "notes_on_the_results": {"notes": ["The crystal's relaxation began in space group P4_2nm with 18 atoms in the primitive cell, and didn't keep that symmetry.", "Through its 6 O, Bi shares edges with 1 Cu and 1 Ir, and corners with 4 Cu and 4 Ir. Through its 6 O, Cu shares edges with 1 Bi and 1 Ir, and corners with 4 Bi and 4 Ir. Through its 6 O, Ir shares edges with 1 Bi and 1 Cu, and corners with 4 Bi and 4 Cu.", "The formation energy is relative to rhombohedral Bi, fcc Cu, fcc Ir and O₂ molecules.", "Against the structure on which the magnetic orders were first compared, the lowest one's relaxation strains the crystal by up to 1.3% and shifts atoms by up to 0.14 Å.", "Spin–orbit coupling changes the gap by at most a third, and on average narrows the direct gaps by under a third of the least one, so the bands are taken not to be inverted by it.", "Without a U, the gap in r²SCAN of a compound with moments on an open d shell can be several times too narrow.", "The two runs' gaps are 0.13 eV with the coupling and 0.14 eV without it. The gap with the coupling is given as it stands, so its difference from the ground state's own gap includes the change of PAW data. With the coupling, single spins ended up to 25° from their starting order and axis, so its changes include that.", "With spin–orbit coupling, Ir's spin density can point many ways within each atom, and r²SCAN has no unique form for that. The run with it takes the locally collinear form, which follows the spin's direction at each point. The gap and Ir's spin can depend strongly on that choice, and on the code. The projected form, which is the DFT code's default and takes only the spin along one axis, tends to give narrower gaps, and the multicollinear form wider ones. None is known to be the most accurate. We haven't tested this form's energies or densities of states against another code."]}, "run_times": {"relaxation_and_ground_state": ["The learned potential PET-MAD, first guess at the structure, which DFT may not use (18 atoms): 11 s on 4 vCPUs (Intel Xeon).", "r²SCAN single point, 5 runs (18 atoms): from 18 s (128 k-points, light settings) to 40 s (150 k-points, spin-polarised, light settings) on 4 vCPUs (Intel Xeon), summing to 2.4 min.", "r²SCAN single point, 26 runs (spin-polarised): from 11 s (18 atoms, 128 k-points, light settings) to 3.5 min (36 atoms, 256 k-points) on 16 vCPUs, summing to 23 min.", "r²SCAN relaxation, 9 runs (spin-polarised): from 20 s (18 atoms, 192 k-points, 7 steps) to 6.4 min (36 atoms, 90 k-points, 8 steps) on 16 vCPUs, summing to 24 min.", "r²SCAN single point with band energies, 3 runs (36 atoms, 256 k-points, spin-polarised): from 3.4 min (bands at 50 k-points) to 4.5 min (bands at 86 k-points) on 16 vCPUs (Intel Xeon), summing to 12 min.", "r²SCAN single point with band energies (36 atoms, 45 k-points, bands at 12 k-points, spin-polarised): 50 s on 16 vCPUs (Intel Xeon).", "r²SCAN+SOC single point with band energies (36 atoms, 45 k-points, bands at 12 k-points, with a search for the band edges over many further k-points): 22 min on 16 vCPUs (Intel Xeon).", "Together these used 22 vCPU-hours."]}}